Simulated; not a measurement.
{"material": "Sb(0001) on Ru-ended RuSi(111) (caesium chloride structure)", "family": "metal films on silicides and a germanide", "design": {"metal": "Sb(0001)", "substrate": "RuSi(111):Ru"}, "interface": "Sb(0001) on Ru-ended RuSi(111) (caesium chloride structure)", "metal_structure": "α-arsenic", "model": "A clean film on a clean face, at 0 K. It is strained to a common cell with at least six of its atoms to a layer, and never to a smaller one or a multiple of that, even where the two lattices match, so it usually meets the face at many different sites. The work of adhesion is the work to part them, or twice the metal's surface energy if that is less. The contact angle follows from it by the Young–Dupré equation.", "method": "r²SCAN+rVV10 with PAW at 450 eV, in the DFT code. The learned potential PET-MAD searched for the face's reconstruction and the film's placing, and DFT relaxed the lowest that it found, with the ceramic's lower half held and the film's outer layers rigid. There is no dipole correction. The metal's surface energy is for the film's own strain, by r²SCAN+rVV10, with its own PAW datasets and a smooth cutoff centred on 300 eV. The crystal was strained in the plane as the film is, and its planes' spacing was relaxed. A slab of eight such planes, with one cell in the plane and so no room to reconstruct, was relaxed, and counted from that crystal. With no strain that method gives 0.29 J/m², against 0.30 at 450 eV in the DFT code. Each material's crystal, the ceramic's surface energy and an insulator's band edges were calculated once beforehand, and aren't among this design's timed runs. The crystals and edges are from the DFT code, and a surface energy whose method isn't given above is from the DFT code.", "check_against_measurements": {"summary": "No measurement of wetting was found for these crystals, so the values are unchecked. On insulating oxides and halides, the same method's changes were 0.73 J/m² off, against 0.84 for predicting none.", "properties": {}}, "warnings": ["This face's ending names its highest atoms, or an ionic crystal's highest cation, which needn't make up its whole outer plane."], "caution": "Some of these results are doubtful; see the notes after them.", "work_of_adhesion_J_per_m2": 0.43, "work_to_part_J_per_m2": 1.6, "work_to_part_before_sides_relax_J_per_m2": 2.11, "work_to_part_by_PET_MAD_J_per_m2": 1.13, "given_back_as_sides_relax_J_per_m2": {"film": 0.43, "ceramic": 0.09}, "contact_angle_degrees": 0, "metal_surface_energy_J_per_m2": 0.21, "ceramic_surface_energy_mean_of_both_faces_J_per_m2": 2.55, "first_layer_above_highest_ceramic_atom_angstrom": 2.04, "first_layer_to_nearest_ceramic_atom": {"Sb–Ru": {"least_angstrom": 2.6, "mean_angstrom": 2.63, "film_atoms": 7, "film_atoms_near_the_least": 7, "near_means_within_angstrom": 0.35}, "Sb–Si": {"least_angstrom": 2.94, "mean_angstrom": 3.3, "film_atoms": 7, "film_atoms_near_the_least": 4, "near_means_within_angstrom": 0.35}}, "in_the_top_angstrom_of_a_cell_of_the_bare_face": "1 Ru and 1 Si", "area_angstrom2": 102.5, "film_principal_strains": [-0.0497, -0.0497], "angle_as_laid_between_film_shortest_in_plane_bond_and_face_shortest_repeat_degrees": 21.8, "k_mesh": [3, 3, 1], "crystals": ["RuSi is indexed in Pm-3m, with a = 2.908 Å, as DFT relaxed it. It started from the Materials Project's entry mp-381, which PET-MAD relaxed first.", "Sb is indexed in R-3m, with a = 4.328 Å, c = 11.344 Å, as DFT relaxed it. It started from the Crystallography Open Database's entry 9009655, which PET-MAD relaxed first."], "structure_relaxed_by_PET_MAD": {"cell_angstrom": [[-10.282, 3.562, 0.0], [2.056, -10.685, 0.0], [0.0, 0.0, 29.935]], "elements": ["Ru", "Ru", "Ru", "Ru", "Ru", "Ru", "Ru", "Si", "Si", "Si", "Si", "Si", "Si", "Si", "Ru", "Ru", "Ru", "Ru", "Ru", "Ru", "Ru", "Si", "Si", "Si", "Si", "Si", "Si", "Si", "Ru", "Ru", "Ru", "Ru", "Ru", "Ru", "Ru", "Si", "Si", "Si", "Si", "Si", "Si", "Si", "Ru", "Ru", "Ru", "Ru", "Ru", "Ru", "Ru", "Si", "Si", "Si", "Si", "Si", "Si", "Si", "Ru", "Ru", "Ru", "Ru", "Ru", "Ru", "Ru", "Si", "Si", "Si", "Si", "Si", "Si", "Si", "Sb", "Sb", "Sb", "Sb", "Sb", "Sb", "Sb", "Sb", "Sb", "Sb", "Sb", "Sb", "Sb", "Sb", "Sb", "Sb", "Sb", "Sb", "Sb", "Sb", "Sb", "Sb", "Sb", "Sb", "Sb", "Sb", "Sb", "Sb", "Sb", "Sb", "Sb", "Sb", "Sb", "Sb", "Sb", "Sb", "Sb", "Sb", "Sb", "Sb", "Sb", "Sb"], "positions_angstrom": [[0.014, -9.505, 12.812], [-2.036, -5.924, 13.014], [-4.187, -2.356, 12.894], [-6.176, -5.964, 12.846], [-8.175, -2.343, 12.912], [-0.014, -2.379, 12.833], [-6.143, 1.15, 12.897], [-4.108, -7.12, 12.115], [-6.167, -3.601, 12.171], [-8.249, 0.016, 12.199], [0.006, -7.125, 12.166], [-2.07, -3.558, 12.134], [-4.081, 0.02, 12.196], [-0.007, -0.014, 12.24], [-2.07, -8.283, 11.223], [-4.082, -4.758, 11.234], [-6.172, -1.184, 11.199], [-8.235, -4.732, 11.2], [-0.01, -4.775, 11.224], [-2.064, -1.218, 11.195], [-8.206, 2.381, 11.205], [-0.002, -9.508, 10.431], [-2.048, -5.937, 10.55], [-4.119, -2.371, 10.496], [-6.183, -5.93, 10.46], [-8.221, -2.37, 10.506], [0.012, -2.374, 10.447], [-6.169, 1.178, 10.5], [-4.11, -7.115, 9.577], [-6.153, -3.572, 9.598], [-8.238, -0.003, 9.596], [-0.007, -7.124, 9.58], [-2.056, -3.574, 9.578], [-4.111, 0.016, 9.597], [-0.001, -0.001, 9.598], [-2.056, -8.311, 8.771], [-4.113, -4.749, 8.771], [-6.169, -1.187, 8.771], [-8.225, -4.749, 8.771], [0.0, -4.749, 8.771], [-2.056, -1.187, 8.771], [-8.225, 2.374, 8.771], [0.0, -9.498, 7.965], [-2.056, -5.936, 7.965], [-4.113, -2.374, 7.965], [-6.169, -5.936, 7.965], [-8.225, -2.374, 7.965], [0.0, -2.374, 7.965], [-6.169, 1.187, 7.965], [-4.112, -7.124, 7.002], [-6.169, -3.562, 7.002], [-8.225, -0.0, 7.002], [0.0, -7.124, 7.002], [-2.056, -3.562, 7.002], [-4.112, -0.0, 7.002], [-10.282, 3.562, 7.002], [-2.056, -8.311, 6.351], [-4.112, -4.749, 6.351], [-6.169, -1.188, 6.351], [-8.225, -4.749, 6.351], [0.0, -4.749, 6.351], [-2.056, -1.188, 6.351], [-8.225, 2.374, 6.351], [0.0, -9.498, 5.5], [-2.056, -5.936, 5.5], [-4.112, -2.375, 5.5], [-6.169, -5.936, 5.5], [-8.225, -2.375, 5.5], [0.0, -2.375, 5.5], [-6.169, 1.187, 5.5], [-11.68, -14.762, 14.819], [-11.165, -10.766, 14.92], [-15.13, -12.005, 15.09], [-10.65, -6.716, 15.222], [-14.461, -8.204, 14.571], [-8.02, -13.169, 14.88], [-17.524, -5.592, 15.184], [-13.992, -14.245, 16.548], [-13.495, -10.228, 16.624], [-7.224, -15.344, 16.683], [-13.084, -6.316, 16.623], [-16.683, -7.885, 16.642], [-10.316, -12.903, 16.83], [-9.681, -8.96, 16.706], [-9.432, -15.084, 19.144], [-8.844, -11.013, 19.144], [-12.663, -12.54, 19.144], [-8.257, -6.943, 19.144], [-12.076, -8.469, 19.144], [-15.895, -9.996, 19.144], [-15.307, -5.925, 19.144], [-11.782, -14.745, 20.654], [-11.195, -10.674, 20.654], [-15.014, -12.2, 20.654], [-10.607, -6.604, 20.654], [-14.426, -8.13, 20.654], [-7.963, -13.218, 20.654], [-17.657, -5.586, 20.654], [-14.132, -14.405, 22.925], [-13.545, -10.335, 22.925], [-7.082, -15.423, 22.925], [-12.957, -6.264, 22.925], [-16.776, -7.791, 22.925], [-10.313, -12.879, 22.925], [-9.726, -8.808, 22.925], [-9.432, -15.084, 24.435], [-8.844, -11.013, 24.435], [-12.663, -12.54, 24.435], [-8.257, -6.943, 24.435], [-12.076, -8.469, 24.435], [-15.895, -9.996, 24.435], [-15.307, -5.925, 24.435]]}, "structure_relaxed_by_DFT": {"cell_angstrom": [[-10.282, 3.562, 0.0], [2.056, -10.685, 0.0], [0.0, 0.0, 29.935]], "elements": ["Ru", "Ru", "Ru", "Ru", "Ru", "Ru", "Ru", "Si", "Si", "Si", "Si", "Si", "Si", "Si", "Ru", "Ru", "Ru", "Ru", "Ru", "Ru", "Ru", "Si", "Si", "Si", "Si", "Si", "Si", "Si", "Ru", "Ru", "Ru", "Ru", "Ru", "Ru", "Ru", "Si", "Si", "Si", "Si", "Si", "Si", "Si", "Ru", "Ru", "Ru", "Ru", "Ru", "Ru", "Ru", "Si", "Si", "Si", "Si", "Si", "Si", "Si", "Ru", "Ru", "Ru", "Ru", "Ru", "Ru", "Ru", "Si", "Si", "Si", "Si", "Si", "Si", "Si", "Sb", "Sb", "Sb", "Sb", "Sb", "Sb", "Sb", "Sb", "Sb", "Sb", "Sb", "Sb", "Sb", "Sb", "Sb", "Sb", "Sb", "Sb", "Sb", "Sb", "Sb", "Sb", "Sb", "Sb", "Sb", "Sb", "Sb", "Sb", "Sb", "Sb", "Sb", "Sb", "Sb", "Sb", "Sb", "Sb", "Sb", "Sb", "Sb", "Sb", "Sb", "Sb"], "positions_angstrom": [[-0.014, -9.492, 12.846], [-2.088, -6.013, 12.988], [-4.124, -2.346, 12.817], [-6.2, -5.935, 12.853], [-8.21, -2.359, 12.837], [0.006, -2.366, 12.859], [-6.152, 1.141, 12.846], [-4.13, -7.094, 12.137], [-6.152, -3.602, 12.178], [-8.278, 0.013, 12.184], [-0.043, -7.142, 12.207], [-2.032, -3.623, 12.226], [-4.061, 0.027, 12.175], [-0.023, 0.0, 12.252], [-2.094, -8.292, 11.19], [-4.07, -4.751, 11.217], [-6.172, -1.194, 11.174], [-8.259, -4.731, 11.182], [-0.042, -4.789, 11.216], [-2.035, -1.213, 11.182], [-8.199, 2.395, 11.194], [0.0, -9.512, 10.438], [-2.059, -5.94, 10.475], [-4.104, -2.367, 10.428], [-6.188, -5.924, 10.452], [-8.23, -2.376, 10.439], [0.008, -2.374, 10.449], [-6.184, 1.181, 10.444], [-4.121, -7.109, 9.569], [-6.151, -3.582, 9.608], [-8.256, -0.004, 9.616], [-0.012, -7.126, 9.578], [-2.054, -3.569, 9.575], [-4.104, 0.01, 9.601], [0.01, 0.001, 9.602], [-2.056, -8.311, 8.771], [-4.113, -4.749, 8.771], [-6.169, -1.187, 8.771], [-8.225, -4.749, 8.771], [0.0, -4.749, 8.771], [-2.056, -1.187, 8.771], [-8.225, 2.374, 8.771], [0.0, -9.498, 7.965], [-2.056, -5.936, 7.965], [-4.113, -2.374, 7.965], [-6.169, -5.936, 7.965], [-8.225, -2.374, 7.965], [0.0, -2.374, 7.965], [-6.169, 1.187, 7.965], [-4.112, -7.124, 7.002], [-6.169, -3.562, 7.002], [-8.225, -0.0, 7.002], [0.0, -7.124, 7.002], [-2.056, -3.562, 7.002], [-4.112, -0.0, 7.002], [-10.282, 3.562, 7.002], [-2.056, -8.311, 6.351], [-4.112, -4.749, 6.351], [-6.169, -1.188, 6.351], [-8.225, -4.749, 6.351], [0.0, -4.749, 6.351], [-2.056, -1.188, 6.351], [-8.225, 2.374, 6.351], [0.0, -9.498, 5.5], [-2.056, -5.936, 5.5], [-4.112, -2.375, 5.5], [-6.169, -5.936, 5.5], [-8.225, -2.375, 5.5], [0.0, -2.375, 5.5], [-6.169, 1.187, 5.5], [-11.874, -15.091, 14.905], [-11.417, -10.248, 15.139], [-14.947, -12.069, 15.237], [-10.676, -6.459, 15.36], [-14.415, -8.334, 14.182], [-7.521, -12.99, 15.071], [-17.652, -5.572, 15.298], [-14.01, -14.316, 16.717], [-13.779, -9.821, 16.734], [-7.05, -15.241, 16.814], [-13.095, -6.332, 16.938], [-16.422, -7.644, 16.897], [-10.287, -12.814, 15.782], [-9.722, -8.698, 16.888], [-9.45, -14.975, 19.365], [-8.862, -10.905, 19.365], [-12.681, -12.431, 19.365], [-8.275, -6.834, 19.365], [-12.094, -8.36, 19.365], [-15.912, -9.887, 19.365], [-15.325, -5.816, 19.365], [-11.8, -14.636, 20.875], [-11.212, -10.565, 20.875], [-15.031, -12.092, 20.875], [-10.625, -6.495, 20.875], [-14.444, -8.021, 20.875], [-7.981, -13.109, 20.875], [-17.675, -5.477, 20.875], [-14.15, -14.297, 23.146], [-13.562, -10.226, 23.146], [-7.1, -15.314, 23.146], [-12.975, -6.156, 23.146], [-16.794, -7.682, 23.146], [-10.331, -12.77, 23.146], [-9.744, -8.7, 23.146], [-9.45, -14.975, 24.656], [-8.862, -10.905, 24.656], [-12.681, -12.431, 24.656], [-8.275, -6.834, 24.656], [-12.094, -8.36, 24.656], [-15.912, -9.887, 24.656], [-15.325, -5.816, 24.656]]}, "work_of_adhesion_is_capped": "The calculated work to part is larger than the metal's own work of cohesion, so the work of adhesion is the latter. The work to part is the interface's, and a margin of under about 0.1 J/m² doesn't settle which would break first.", "notes_on_the_results": {"warnings": ["The ceramic's top, from which the height is taken, is at its highest Ru, and 0.21 Å above the bare face's. Of the atoms in its outer 1 Å, 1 of 7 Ru has risen by 0.21 Å. The rest have kept their heights within 0.1 Å.", "To fit the cell, the film's area is reduced by over 5%. The metal's surface energy is that strained film's. The comparison with measurements used unstrained ones, so it doesn't test this one.", "The work to part, the contact angle and any cap on the work of adhesion are the strained film's too. A thick film or a drop would shed the strain, and its values would need a less strained cell."]}, "run_times": ["search of a film's placings with PET-MAD (112 atoms): 167 s on 16 vCPUs (AMD EPYC).", "r²SCAN+rVV10 relaxation of a slab, 5 runs (42 to 112 atoms): 66 to 1,589 s each on 16 vCPUs (AMD EPYC, Intel Xeon).", "r²SCAN+rVV10 relaxation of a metal's crystal and slab, 2 runs (8 atoms): 34 to 47 s each on 16 vCPUs (Intel Xeon)."]}